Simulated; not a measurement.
{"formula": "LiGaSnF6", "space_group": "P312", "property": "band gap", "method": {"name": "HSE06, without phonons or spin–orbit coupling, but for the values that name the coupling", "program": "dft"}, "notes": ["HSE06's band edges were sought on its k-mesh, at points where the ground state's bands lie at or near their edges, and where its own levels pointed to a narrower gap. So a place that symmetry doesn't fix is usually taken from those bands, and is only rough.", "The change that spin–orbit coupling makes to the gap is from HSE06 made self-consistent with it.", "Coordinates of k are in the reciprocal axes of the conventional cell."], "structure": {"cell": {"a": 5.148, "c": 5.148}, "sites": [["Li", "1a", 0, 0, 0], ["Ga", "1c", "1/3", "2/3", 0], ["Sn", "1f", "2/3", "1/3", 0.5], ["F", "6l", 0.043, 0.3505, 0.2082]], "relaxed_in": "r²SCAN", "starting_structure": "a calculated one from the Alexandria database"}, "values": {"band_gap_eV": 5.21, "gap_type": "indirect", "valence_top_at": "near k = (0.66, −0.33, 0.19)", "conduction_bottom_at": "A", "least_direct_gap_eV": 5.42, "least_direct_gap_at": "near k = (0.65, −0.31, 0.16)", "band_gap_with_spin_orbit_eV": 5.16, "least_direct_gap_with_spin_orbit_eV": 5.24}, "ground_state": {"method": "r²SCAN", "program": "dft", "energy_above_hull_meV_per_atom": 23, "band_gap_eV": 4.34, "band_gap_with_spin_orbit_eV": 4.3, "magnetic_order": "none"}, "notes_on_the_results": {"on_the_method": {"known_error": "In our tests on ten ionic halides to which it gave 4 to 6 eV, HSE06 was 1.1 to 2.6 eV narrower than the measured band gap."}}, "run_times": {"this_property": ["HSE06 single point with band energies (9 atoms, 4×4×4 k-mesh, bands at 2 k-points): 10 s on 16 vCPUs (AMD EPYC).", "HSE06+SOC single point with band energies (9 atoms, 4×4×4 k-mesh, bands at 2 k-points): 70 s on 16 vCPUs (AMD EPYC).", "Together these used 21 vCPU-minutes."]}}